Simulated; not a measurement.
{"formula": "SrMnSbF", "space_group": "P4/nmm", "property": "orbital make-up of the electronic states", "method": {"name": "r²SCAN, with Löwdin's projections of the states", "program": "our DFT code", "known_error": "In our tests on 61 crystals, our DFT code and VASP agreed within 0.05 eV on a centre and 1 point on a share nine times in ten, but another choice of orbitals often changes a share by 10 to 60% of itself, and typically moves a centre by 0.1 eV, or by 0.3 for an early metal's d and 0.7 for a metal's p."}, "notes": ["Our DFT code projects the states on free atoms' orbitals, made orthogonal by Löwdin's method, and our own script averages over energy, so counts and shares are approximate.", "A shell's centre is the mean energy of the middle 80% of its filled states, over all its element's atoms, and its marks are the means around their 10% and 90% points. Its count includes its share of the bonds, so a formally empty shell has one too.", "What a shell has below the lowest energy that is counted, as in the 2s bands of N, O and F, is left out, so its count can be short.", "Energies are from the valence-band top, and states are counted down to −12 eV, or −17 for Sb 5s. A shell may have gaps between its marks, so its centre is a mean and needn't be a level. Weight in a distant band can pull a mark far out, and the centre too.", "The shares of the highest filled and the lowest empty state are means over any states that are degenerate with them. Those within 0.3 eV can differ, since a flatter band nearby can outweigh that state.", "The rest of the states lies in shells that aren't named, such as most elements' outer s, or in no orbital, as between the atoms. Most metals' empty p shells aren't projected on, so their neighbours' counts and shares take in part of that weight.", "The empty d shell of Sr is projected on for the shares, and not for the counts.", "The d shell of Sr is wide enough to take in part of the neighbours' states, so its weight in the filled states can be too high.", "These states are calculated without spin–orbit coupling, which would split Sb 5p.", "The remaining notes are on the crystal's structure and ground state.", "r²SCAN can choose the wrong magnetic order, or give one to a crystal that really has none."], "caution": "The crystal's structure or ground state is in some doubt; see the notes after the results.", "structure": {"origin_choice": 2, "cell": {"a": 4.321, "c": 9.477}, "sites": [["Sr", "2c", 0.25, 0.25, 0.3638], ["Mn", "2a", 0.75, 0.25, 0], ["Sb", "2c", 0.25, 0.25, 0.8222], ["F", "2b", 0.75, 0.25, 0.5]], "relaxed_in": "r²SCAN", "starting_structure": "a calculated one from the Materials Project"}, "values": {"filled_shells": {"Mn 3d": {"electrons_per_atom": 5.5, "centre_eV": -3.16, "lower_mark_eV": -4.0, "upper_mark_eV": -1.2}, "Sb 5s": {"electrons_per_atom": 1.7, "centre_eV": -9.25, "lower_mark_eV": -9.9, "upper_mark_eV": -6.1}, "Sb 5p": {"electrons_per_atom": 4.5, "centre_eV": -2.24, "lower_mark_eV": -4.2, "upper_mark_eV": -0.7}, "F 2p": {"electrons_per_atom": 5.8, "centre_eV": -6.34, "lower_mark_eV": -6.7, "upper_mark_eV": -5.9}}, "shares_within_0.3_eV_of_the_valence_band_top_percent": {"Sb 5p": 51, "Mn 3d": 38, "Sr 4d": 5, "the rest": 5}, "shares_within_0.3_eV_of_the_conduction_band_bottom_percent": {"Mn 3d": 68, "Sr 4d": 12, "Sb 5p": 2, "F 2p": 1, "the rest": 18}, "shares_of_the_highest_filled_state_percent": {"Sb 5p": 54, "Mn 3d": 37, "Sr 4d": 6, "the rest": 3}, "shares_of_the_lowest_empty_state_percent": {"Mn 3d": 63, "Sr 4d": 14, "F 2p": 2, "the rest": 20}}, "ground_state": {"method": "r²SCAN", "program": "our DFT code", "energy_above_hull_meV_per_atom": 0, "magnetic_order": "antiferromagnetic"}, "notes_on_the_results": {"notes": ["The remaining notes are on the crystal's structure and ground state.", "Without a U, the gap in r²SCAN of a compound with moments on an open d shell can be several times too narrow."]}, "run_times": {"this_property": ["Our DFT code, r²SCAN single point with density of states, 2 runs (8 atoms, 147 k-points, 1,014-point k-mesh for the density of states, spin-polarised): 19 to 22 s each on 16 vCPUs (AMD EPYC).", "Of these, the runs added for the analysis of the shells used 5.9 vCPU-minutes.", "Of these, the runs added for the analysis of the band edges used 5.1 vCPU-minutes."]}}